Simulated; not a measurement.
{"formula": "Rb6RhF12", "space_group": "P-1", "property": "magnetic ground state among collinear orders", "method": {"name": "r²SCAN", "program": "dft", "known_error": "On insulators without a U in our tests, it told rightly whether a magnet has a net moment or is an antiferromagnet in 124 of 135, missed measured ordered moments by 0.4 μB on average, and gave an order to 9 of 22 that really have none. Its competing phases and elements may have used any of our builds. Put on one zero, their energies agreed within 0.13 meV per atom in nine of ten, but about one magnetic run in fifty ended in another state."}, "notes": ["The moments are spins alone, and a site's is that within a sphere whose radius is about 0.4 of its atom's shortest bond. That holds only a third to three quarters of a 4d or 5d ion's spin.", "A label such as F4 counts that element's sites, in the structure's order."], "caution": "Some of these results are doubtful; see the notes after them.", "values": {"magnetic_order": "ferrimagnetic", "kind_of_order_is_decided_in_this_method": false, "net_moment_μB_per_formula_unit": 2.0, "magnetisation_T": 0.065, "site_moments_μB": {"Rh": [0.57, -0.57], "F4": [0.06, -0.06], "F2": [0.07, -0.07], "F5": 0.48, "F6": 0.48}, "list_of_orders": [{"order": "spins opposed in all of the Rh–Rh pairs at 5.72 Å, none at 7.94 Å and none at 8.52 Å", "energy_meV_per_magnetic_atom": -0.7}, {"order": "the ground state's order (spins opposed in all of the Rh–Rh pairs at 5.72 Å, all at 7.94 Å and all at 8.52 Å)", "energy_meV_per_magnetic_atom": -0.7}, {"order": "spins opposed in all of the Rh–Rh pairs at 5.72 Å, none at 7.94 Å and all at 8.52 Å", "energy_meV_per_magnetic_atom": -0.7}, {"order": "parallel spins", "energy_meV_per_magnetic_atom": 0}]}, "structure": {"cell": {"a": 5.723, "b": 7.937, "c": 8.522, "alpha": 80.43, "beta": 87.97, "gamma": 70.8}, "sites": [["Rb", "2i", 0.1824, 0.7813, 0.6152], ["Rb", "2i", 0.2437, 0.4831, 0.1466], ["Rb", "2i", 0.426, 0.1808, 0.7517], ["Rh", "1a", 0, 0, 0], ["F", "2i", 0.0529, 0.8669, 0.2193], ["F", "2i", 0.154, 0.1587, 0.0602], ["F", "2i", 0.2548, 0.5027, 0.8361], ["F", "2i", 0.3126, 0.8499, 0.9389], ["F", "2i", 0.3474, 0.0855, 0.4464], ["F", "2i", 0.3605, 0.4657, 0.4697]], "relaxed_in": "r²SCAN", "starting_structure": "a calculated one from the Alexandria database"}, "ground_state": {"method": "r²SCAN", "program": "dft", "energy_above_hull_meV_per_atom": 26}, "notes_on_the_results": {"notes": ["By their coarse meshes of k-points, the list's energies can be several meV off.", "The crystal's relaxation moved far from the starting structure.", "The crystal's relaxation began in space group R-3 with 19 atoms in the primitive cell, and didn't keep that symmetry.", "The magnetic order is undecided, since the lowest states are too close to rank with confidence. One of them has opposed spins and no net moment, and the values are for another. Spins are opposed in all of the Rh–Rh pairs at 5.72 Å and in all at 7.94 Å.", "No state is clearly lower than this one, of those found from 29 collinear starts. The list's distances and energies, per Rh, are from rougher runs with fewer k-points, on one structure close to the final one. With the two compared states relaxed and with the full k-points, this state lies 0.7 meV per Rh below parallel spins. Spins are opposed in half of the contacts between its F₂ radicals and their nearest Rh atoms, at 4.60 to 5.24 Å. In the list, an opposed order is told only by its metal spins, though those on F were started in several directions, which changes the energy too. The list leaves out further states, from +0.4 up.", "The starting structure's symmetry leaves electrons in a partly filled degenerate level, so strains that split it were tried too, and led to this state.", "Parallel spins gain 1094 meV per Rh on leaving the crystal's symmetry, under which the electrons share a degenerate level's orbitals equally. That comes from filling some of those orbitals rather than others, together with the distortion, and mostly from the filling if the atoms hardly move. The comparison of the orders allows for it.", "Without a U, the gap in r²SCAN of a compound with moments on an open d shell can be several times too narrow.", "The ground state leaves out spin–orbit coupling, which is strong on Rh, and can change or remove the moments, and with them the order and any gap."]}}